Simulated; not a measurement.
{"formula": "ZrW3Fe8", "space_group": "P3m1", "property": "Bader charges", "method": {"name": "r²SCAN, with Bader's analysis of the density", "program": "our DFT code", "known_error": "In our tests on over 100 crystals, our DFT code's and VASP's mean charges of an element differed by 0.01 e in the median, and by about 0.3 e at most, in perchlorates, where our DFT code's match a calculation with all the electrons."}, "notes": ["Sites are numbered by element in the order of the structure's list, and are given only where an element's atoms differ by 0.05 e or more.", "A Bader charge is not an oxidation state: in a salt it's usually smaller, and in an alloy it also counts how the atoms share the space.", "Our own script averages the atoms' charges, and gives any maximum of the density on a bond between two like atoms of a non-metal or metalloid to those atoms.", "Electrons between the atoms, as in an electride, count as an atom's unless the density has a maximum there.", "The values leave out spin–orbit coupling.", "The remaining notes are on the crystal's structure and ground state.", "r²SCAN puts the magnetic metals Cr, Fe and Co too low in energy beside many of their compounds, so one that has been made can seem unstable, most of all where that element is among its competing phases.", "r²SCAN can give a metal moments that are too large, or that the real one lacks, and can choose the wrong order."], "values": {"mean_charges_e": {"Zr": 1.52, "W": 0.07, "Fe": -0.22}, "charges_of_unlike_sites_e": {"W1": 0.12, "W2": 0.21, "W3": -0.1, "Fe1": -0.1, "Fe2": -0.34, "Fe3": -0.27, "Fe4": -0.17}, "mean_basin_volumes_Å3": {"Zr": 12.8, "W": 17.3, "Fe": 12.0}}, "structure": {"cell": {"a": 4.844, "c": 7.91}, "sites": [["Zr", "1a", 0, 0, 0], ["W", "1a", 0, 0, 0.3907], ["W", "1b", "1/3", "2/3", 0.4971], ["W", "1b", "1/3", "2/3", 0.8621], ["Fe", "1c", "2/3", "1/3", 0.4366], ["Fe", "1c", "2/3", "1/3", 0.9352], ["Fe", "3d", 0.4972, 0.5028, 0.1909], ["Fe", "3d", 0.8354, 0.1646, 0.6843]], "relaxed_in": "r²SCAN", "starting_structure": "a calculated one from the Alexandria database"}, "ground_state": {"method": "r²SCAN", "program": "our DFT code", "energy_above_hull_meV_per_atom": 149, "magnetic_order": "ferromagnetic"}, "run_times": {"this_property": ["Our DFT code, r²SCAN single point with Bader charges (12 atoms, 800 k-points, spin-polarised): 80 s on 16 vCPUs (AMD EPYC)."]}}